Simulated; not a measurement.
{"formula": "Y3Mg3IrZn2", "space_group": "P-62m", "property": "relaxed structure and formation energy", "method": {"name": "r²SCAN", "program": "dft", "known_error": "On alloys and other crystals with few anions or none in our tests, it missed measured formation enthalpies by 0.05 eV per atom and volumes by 1.5% on average. Its competing phases and elements may have used any of our builds. Put on one zero, their energies agreed within 0.13 meV per atom in nine of ten, but about one magnetic run in fifty ended in another state."}, "notes": ["A learned potential took the relaxation's first steps, and DFT finished it. No distortion of lower symmetry was looked for, except any that an order of spins or orbitals brings, so the crystal may be unstable against one.", "The values with spin–orbit coupling rest on a further run, with no atom moved. All the others leave it out.", "The hull is built from a list of measured and predicted phases of these elements, in the same method. Most of those were relaxed by a learned potential and then loosely by DFT, which in a few left the potential's cell as it was.", "In our tests the cohesive energies of 22 transition metals missed by 0.4 eV per atom on average, and a compound carries its elements' errors in proportion.", "The states at the Fermi level are averaged over about 0.1 eV.", "The formation energy is relative to hcp Y (ferromagnetic in r²SCAN, unlike the real metal; the moments lower that metal by about 40 meV per Y atom), hcp Mg, fcc Ir and hcp Zn.", "Our list of phases has no other structure of this formula, so none was compared."], "structure": {"cell": {"a": 7.305, "c": 4.326}, "sites": [["Y", "3f", 0.3993, 0, 0], ["Mg", "3g", 0.7642, 0, 0.5], ["Ir", "1a", 0, 0, 0], ["Zn", "2d", "1/3", "2/3", 0.5]], "relaxed_in": "r²SCAN", "before_relaxation": {"source": "a calculated one from the Open Quantum Materials Database", "space_group": "P-62m", "cell": {"a": 7.352, "c": 4.292}, "sites": [["Y", "3f", 0.3992, 0, 0], ["Mg", "3g", 0.7626, 0, 0.5], ["Ir", "1a", 0, 0, 0], ["Zn", "2d", "1/3", "2/3", 0.5]]}}, "values": {"formation_energy_eV_per_atom": -0.406, "energy_above_hull_meV_per_atom": 43, "cohesive_energy_eV_per_atom": 3.47, "band_gap_eV": 0.0, "states_at_fermi_level_per_eV_per_atom": 1.02, "unenhanced_sommerfeld_coefficient_mJ_per_K2_per_mol_of_atoms": 2.4, "density_g_per_cm3": 5.5, "volume_Å3_per_atom": 22.22, "magnetic_order": "none", "formation_energy_with_spin_orbit_eV_per_atom": -0.402, "band_gap_with_spin_orbit_eV": 0.0, "states_at_fermi_level_with_spin_orbit_per_eV_per_atom": 1.01, "dimensions_of_bonding": 3, "is_polar": false, "nearest_neighbours_Å": {"Mg–Ir": 2.77, "Mg–Zn": 2.86, "Y–Ir": 2.92}, "neighbours": {"Y": "1 Ir at 2.92 Å, 4 Zn at 3.11 Å and 6 Mg (4 at 3.34 and 2 at 3.43 Å)", "Mg": "2 Ir at 2.77 Å, 2 Zn at 2.86 Å, 2 Mg at 2.98 Å and 6 Y (4 at 3.34 and 2 at 3.43 Å)", "Ir": "6 Mg at 2.77 Å and 3 Y at 2.92 Å", "Zn": "3 Mg at 2.86 Å and 6 Y at 3.11 Å"}, "shortest_distances_of_other_pairs_Å": {"Y–Y": 3.87}, "lowest_mixture_of_other_formulas": [{"formula": "YMgZn", "space_group": "P-62m", "share_of_atoms": 0.667, "formation_energy_eV_per_atom": -0.317, "structure_is_from": "the Materials Project"}, {"formula": "YMgIr", "space_group": "Pnma", "share_of_atoms": 0.333, "formation_energy_eV_per_atom": -0.714, "structure_is_from": "OQMD"}], "energy_above_that_mixture_meV_per_atom": 43}, "notes_on_the_results": {"notes": ["No lower state came from starting with parallel or opposed spins. The first, coarse run had moments, which died in the relaxation."]}, "run_times": {"relaxation_and_ground_state": ["The learned potential PET-MAD, first guess at the structure, which DFT may not use (9 atoms): 9 s on 4 vCPUs (Intel Xeon).", "r²SCAN single point, 13 runs: from 8 s (9 atoms, 288 k-points, light settings) to 48 s (9 atoms, 200 k-points, spin-polarised, light settings) on 4 vCPUs (AMD EPYC), summing to 5.5 min.", "r²SCAN single point, 5 runs (18 atoms, spin-polarised, light settings): from 20 s to 39 s (both of those: 144 k-points) on 16 vCPUs (AMD EPYC), summing to 2.5 min.", "r²SCAN relaxation, 2 runs (9 atoms, 225 k-points, spin-polarised, 6 steps): 17 to 20 s each on 16 vCPUs (AMD EPYC).", "r²SCAN single point with band energies (9 atoms, 324 k-points, bands at 116 k-points): 14 s on 16 vCPUs (AMD EPYC).", "r²SCAN single point with density of states (9 atoms, 112 k-points, 896-point k-mesh for the density of states): 21 s on 4 vCPUs (AMD EPYC).", "r²SCAN+SOC single point with density of states (9 atoms, 112 k-points, 896-point k-mesh for the density of states): 13 s on 16 vCPUs (AMD EPYC).", "Together these used 81 vCPU-minutes."]}}